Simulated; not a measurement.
{"formula": "Ba2Cu3O6", "space_group": "P2/m", "property": "band gap and magnetic moments under pressure", "method": {"name": "r²SCAN, from cells of slightly less and more volume with the shape and atoms relaxed, at 0 K", "program": "dft", "known_error": "In our tests of r²SCAN on nine mostly stiff crystals without moments, the gap's dE/d ln V was on average 1.0 eV from the measured one and its dE/dP 7 meV per GPa, though a soft crystal's error per GPa can be many times that, and those tests say nothing of a magnet's slopes."}, "notes": ["The remaining notes are on the crystal's structure and ground state.", "r²SCAN can choose the wrong magnetic order, or give one to a crystal that really has none."], "caution": "Some of these results are doubtful; see the notes after them.", "values": {"gap_slope_with_pressure_meV_per_GPa": -6.6, "gap_slope_with_log_volume_eV": 0.48, "least_direct_gap_slope_with_log_volume_eV": 0.42, "log_moment_slope_with_log_volume": 0.34, "hydrostatic_bulk_modulus_GPa": 72.9}, "structure": {"cell": {"a": 8.202, "b": 7.403, "c": 12.619, "beta": 115.54}, "sites": [["Ba", "2m", 0.0965, 0, 0.2472], ["Ba", "2m", 0.4594, 0, 0.7503], ["Ba", "2n", 0.2007, 0.5, 0.7465], ["Ba", "2n", 0.2386, 0.5, 0.2492], ["Cu", "2i", 0, 0.2497, 0], ["Cu", "2k", 0, 0.2555, 0.5], ["Cu", "4o", 0.3354, 0.248, 0.5], ["Cu", "4o", 0.3337, 0.2516, 0.0003], ["O", "4o", 0.1034, 0.2695, 0.3877], ["O", "4o", 0.1002, 0.2641, 0.8886], ["O", "4o", 0.2472, 0.2548, 0.6088], ["O", "4o", 0.248, 0.2348, 0.1119], ["O", "4o", 0.4287, 0.2528, 0.8932], ["O", "4o", 0.4274, 0.2302, 0.3908]], "relaxed_in": "r²SCAN", "starting_structure": "a calculated one from the Materials Project"}, "ground_state": {"method": "r²SCAN", "program": "dft", "energy_above_hull_meV_per_atom": 0, "band_gap_eV": 0.16, "magnetic_order": "antiferromagnetic"}, "notes_on_the_results": {"notes": ["With 1% less and more volume (steps of 0.01 in ln V), and the shape and atoms relaxed, in the same magnetic order, the pressure changes by +0.75 and −0.71 GPa, which is a bulk modulus of 72.9 GPa. Each 1% of volume changes a by 0.18%, b by 0.67% and c by 0.07%, and the angles too.", "The r²SCAN gap changes by −5 meV when squeezed and by +4 meV when stretched, so dE/d ln V is 0.48 eV and dE/dP is −6.6 meV per GPa.", "The least direct gap changes by −5 meV when squeezed and by +4 meV when stretched, so its dE/d ln V is 0.42 eV and its dE/dP is −5.8 meV per GPa.", "The integral of the spin density's size, which is 0.11 μB per atom, changes by −0.35% when squeezed and by +0.33% when stretched, so d ln m/d ln V is 0.34.", "A slope of under 1 eV in the volume is within the method's error, so even its sign is unsure.", "The remaining notes are on the crystal's structure and ground state.", "The crystal's relaxation moved far from the starting structure.", "Without a U, the gap in r²SCAN of a compound with moments on an open d shell can be several times too narrow."]}, "run_times": {"this_property": ["r²SCAN relaxation in a fixed cell, 9 runs (44 atoms, 60 k-points, spin-polarised): from 1.9 min (1 step) to 7.2 min (4 steps) on 16 vCPUs, summing to 41 min.", "r²SCAN single point with band energies, 3 runs (44 atoms, 60 k-points, bands at 93 k-points, spin-polarised): 4.1 to 7.4 min each on 16 vCPUs (Intel Xeon), summing to 18 min.", "Together these used 16 vCPU-hours."]}}